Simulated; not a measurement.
{"formula": "Ti3Ni", "space_group": "Pm-3n", "property": "electric field gradients and quadrupole couplings", "method": {"name": "r²SCAN", "program": "our DFT code", "known_error": "In our tests on 74 crystals, none a known magnet or with a U, 83 quadrupole couplings lay typically 10% from the measured ones, but small ones can be far off, and in four salts with nearly degenerate d orbitals Fe's Mössbauer splittings were mostly 1.6 to 3 times too large."}, "notes": ["The gradients are for atoms at rest. Vzz is the tensor's principal value of largest size. A coupling is the size of eQVzz/h, for the isotope's tabulated quadrupole moment Q (Stone, IAEA, INDC(NDS)-0833, 2021).", "The gradient at Ni is less sure than the known error says. In our repeats of gradients over 0.3 × 10²¹ V/m² that passed our other checks, our DFT code's and VASP's sizes differed by over a quarter at 17 of 48 sites of Ni and 12 of 44 of Ir, against 4% of all others."], "caution": "Some of these results are doubtful; see the notes after them.", "structure": {"cell": {"a": 4.926}, "sites": [["Ti", "6c", 0.25, 0, 0.5], ["Ni", "2a", 0, 0, 0]], "relaxed_in": "r²SCAN", "starting_structure": "a calculated one from the Alexandria database"}, "values": {"sites": {"Ti": {"Vzz_1e21_V_per_m2": 6.82, "asymmetry": 0.06, "Vzz_axis": "along ⟨100⟩ (towards a neighbouring Ti)", "isotope": "49Ti", "quadrupole_coupling_size_MHz": 40.7, "highest_NQR_line_MHz": 8.72}, "Ni": {"Vzz_1e21_V_per_m2": -0.18, "asymmetry": 0.62, "isotope": "61Ni", "quadrupole_coupling_size_MHz": 0.686, "highest_NQR_line_MHz": 0.365}}}, "ground_state": {"method": "r²SCAN", "program": "our DFT code", "energy_above_hull_meV_per_atom": 31, "magnetic_order": "antiferromagnetic", "kind_of_order_is_decided_in_this_method": false}, "repeats": [{"of": "a calculation of field gradients", "report": ["Electric field gradients at Ti, by VASP in r²SCAN, for the crystal at rest. Vzz is the tensor's principal value of largest size, in 10²¹ V/m², and η its asymmetry. C_Q is the size of eQVzz/h, for ⁴⁹Ti, which has spin 7/2 and Q = +247 mb. Every atom is held where it was in our DFT code's calculation of the field gradients.", "Ti: Vzz = +5.79 to +6.85 along ⟨100⟩ (towards a neighbouring Ti) and η = 0.00 to 0.07, so ⁴⁹Ti has C_Q = 34.6 to 40.9 MHz and its highest NQR line at 7.41 to 8.76 MHz.", "Among this site's atoms, Vzz lies along 3 different directions.", "Vzz at other sites: Ni −0.18.", "In our tests in r²SCAN, gradients of over 10²¹ V/m² differed between the two codes by 2.5% in the median, and by 14% or more at one site in ten.", "The number of sites follows from the structure, which the repeat holds, so it isn't checked."]}], "notes_on_the_results": {"notes": ["Among the atoms of Ti, Vzz lies along 3 different directions.", "At Ni, a coarser mesh of k-points may change the gradient by up to a quarter, or by 0.04 × 10²¹ V/m² where it is small.", "The gradients are those of the magnetic state, whose order, uneven filling of the orbitals or slight distortion can give a site a gradient or an asymmetry that the structure's symmetry forbids. Where it makes a site's atoms differ, the largest is given. Vzz runs from +5.78 to +6.82 at Ti. An NQR line leaves out the hyperfine field of that order, which would split it.", "The remaining notes are on the crystal's structure and ground state.", "The magnetic order is undecided, since the lowest states are too close to rank with confidence. DFT often gives a metal weak moments that the real one lacks, so this one's may not be real.", "In its magnetic order, a distortion strains the crystal by up to 1.1%, which is averaged out in the structure that is given."]}, "run_times": {"this_property": ["Our DFT code, r²SCAN single point with electric field gradients, 2 runs (16 atoms, spin-polarised): 27 s (350 k-points) and 44 s (784 k-points) on 16 vCPUs (AMD EPYC)."]}}